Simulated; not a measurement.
{"formula": "Co3AlO6", "space_group": "C2/m", "property": "plasma frequency and Fermi velocity", "method": {"name": "r²SCAN+U (U = 2.3 eV on Co)", "program": "The DFT code and BoltzTraP2 26.3.1", "known_error": "In our tests on 28 metals, its plasma frequencies missed the measured ones by 13% in the median and were mostly too high, most of all in the magnets Fe and FeSn, at 1.7 and 2.6 times the measured."}, "notes": ["BoltzTraP2 interpolated the bands from 772 irreducible k-points. The sums over the Fermi surface are at 300 K, without spin–orbit coupling, averaged over magnetic domains. The plasma frequency is Drude's, unscreened. All electrons are taken to have one mean free path λ, which isn't calculated. Correlations that make electrons heavier are left out.", "These figures depend on the U, and this method can leave a real Mott insulator metallic.", "These are the figures of the magnetic order that is given, and can change much with that order.", "The remaining notes are on the crystal's structure and ground state.", "r²SCAN+U can choose the wrong magnetic order, or give one to a crystal that really has none."], "caution": "The crystal's structure or ground state is in some doubt; see the notes after the results.", "values": {"plasma_frequency_eV": 0.72, "rms_fermi_velocity_1e5_m_per_s": 1.29, "resistivity_times_mean_free_path_1e-16_ohm_m2": 130, "lowest_plasma_frequency_eV": 0.21, "highest_plasma_frequency_eV": 1.02, "resistivity_times_mean_free_path_along_best_axis_1e-16_ohm_m2": 66.0, "resistivity_times_mean_free_path_along_worst_axis_1e-16_ohm_m2": null, "spin_polarisation_of_current_percent": -100}, "structure": {"cell": {"a": 9.801, "b": 5.733, "c": 13.833, "beta": 90.48}, "sites": [["Co", "4e", 0.25, 0.25, 0], ["Co", "4i", 0.0119, 0, 0.8805], ["Co", "4i", 0.3313, 0, 0.7922], ["Co", "4i", 0.3398, 0, 0.547], ["Co", "8j", 0.0848, 0.2489, 0.6656], ["Al", "4i", 0.1637, 0, 0.3371], ["Al", "4i", 0.3341, 0, 0.1665], ["O", "4i", -0.0019, 0, 0.2611], ["O", "4i", 0.1631, 0, 0.5972], ["O", "4i", 0.1799, 0, 0.0797], ["O", "4i", 0.317, 0, 0.9294], ["O", "4i", 0.3329, 0, 0.4071], ["O", "4i", 0.4811, 0, 0.2541], ["O", "8j", 0.0805, 0.238, 0.4048], ["O", "8j", 0.1003, 0.2645, 0.9126], ["O", "8j", 0.2446, 0.2829, 0.7458]], "relaxed_in": "r²SCAN+U (U = 2.3 eV on Co)", "starting_structure": "a calculated one from the Materials Project"}, "ground_state": {"method": "r²SCAN+U", "program": "dft", "energy_above_hull_meV_per_atom": 109, "magnetic_order": "ferromagnetic"}, "notes_on_the_results": {"notes": ["The plasma frequency is 1.02 eV along b, 0.69 at 2° from the normal to the bc plane and 0.21 at 2° from c, with a root mean square of 0.72.", "The resistivity times λ is 66.0 × 10⁻¹⁶ Ω m² along b, 140 normal to the bc plane and 1300 along c, with a harmonic mean of 130. A product of over 999 isn't given as a value, since it is only rough, and the k-mesh's noise can make it far too low.", "The mean plasma frequency is 0.00 eV for the majority spin and 0.72 eV for the minority spin, which add in squares. In these sums the two spins have 0.00 and 0.12 states per eV and atom. With one relaxation time, the current's spin polarisation is 100%, in favour of the minority spin.", "The remaining notes are on the crystal's structure and ground state.", "In its magnetic order, a distortion strains the crystal by up to 0.3% and shifts atoms by up to 0.03 Å, which is averaged out in the structure that is given.", "The crystal comes out as a metal with its U, which suits insulators: a U favours moments, and an order of charges or orbitals that would open a gap can be missed."]}, "run_times": {"this_property": ["r²SCAN+U single point with band energies, 11 runs (40 atoms, 252 k-points, spin-polarised): from 1.9 min (bands at 98 k-points) to 5.9 min (bands at 160 k-points) on 16 vCPUs, summing to 49 min.", "BoltzTraP2, band interpolation and Boltzmann transport, 3 runs (40 atoms, 6 bands): from 2 s (98 irreducible k-points) to 3 s (772 irreducible k-points) on 4 vCPUs (AMD EPYC), summing to 7 s.", "Together these used 13 vCPU-hours."]}}